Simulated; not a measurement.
{"title": "Selective deposition: binding and first reactions of Ru(cymene)(chd) [(1,3-cyclohexadiene)(p-cymene)ruthenium] on β-Si₃N₄(0001) with 6.0 OH and 6.0 NH per nm²", "notation": "A star marks what is bound to the surface. ·H marks a molecule or ligand that has taken up a hydrogen. cymene is p-cymene and chd is 1,3-cyclohexadiene.", "series": [{"series": "Selective deposition: Ru(cymene)(chd) [(1,3-cyclohexadiene)(p-cymene)ruthenium] on each surface", "what_changes": "the surface"}, {"series": "Selective deposition: each precursor on β-Si₃N₄(0001) with 6.0 OH and 6.0 NH per nm²", "what_changes": "the precursor"}], "method": {"slab": "The slab was cut from the bulk crystal, with five atomic planes. Its lowest layers are held at the bulk's places, and their cut bonds are capped with H. Its top was annealed with the learned potential PET-MAD-S 1.6, and r²SCAN+rVV10 then chose among several forms. For this record DFT relaxed all but the 60 held atoms of the slab's 150 (Si₄₅N₆₀H₃₆O₉), in a periodic cell of 13.16 by 13.16 Å at 120° (1.50 nm²) that is 30 Å high.", "dft": "Plane-wave PAW DFT, with a cutoff of 540 eV (around which the plane waves fade out), the Γ point alone, Gaussian smearing of 0.01 eV and a dipole correction. Each gas is one molecule in a box, at the same cutoff. Structures were converged on r²SCAN+rVV10's own forces, to 0.03 eV/Å unless a doubt says otherwise, by our optimiser, in which a learned potential only chooses the next point. Each energy is then a single point with a search for lower electronic states, magnetic ones included. The values in HSE06-D3(BJ), optB88-vdW, rev-vdW-DF2 and ωB97M-V are such single points on r²SCAN+rVV10's structures, and not those methods' own minima or saddles.", "search_for_poses": "Poses of the whole molecule were proposed by the learned potential PET-MAD-S 1.6.0 and another learned potential, from 240 starts and by brief heating. DFT relaxed 6 of the lowest. The bound state is the lowest that stayed whole, of those and of the reactions' own starts, and a lower one may exist.", "search_for_reactions": "The sorts of reaction were chosen by rule, from the molecule's groups and the face's sites. Each was searched with the potential PET-MAD (PET-MAD-S 1.6, learned from r²SCAN without spin), with D3(BJ) added, from many docked starts at a few sites of each kind and from the lowest poses, by climbing from half-made bonds and by driving them. A second search with a learned potential proposed further paths. DFT followed the likeliest paths of the likeliest sorts, going by their tops and by how firmly their products are held. A product is its own path's, where one was joined, and a lower one may lie at another site. A saddle has a negative curvature in DFT, and was followed down on both sides. No barrier was searched for between the gas, the bound state and a path's own start. A lower path, or another reaction altogether, may exist.", "warnings": "The optimiser's points go through the program's interface for dynamics, which can warn of a trajectory's energy whenever the search jumps to an unrelated structure. A real change of electronic state at a given structure shows against its single point, and is then listed as a doubt.", "states": "All of these are r²SCAN+rVV10's, unless a key names another method. An atom's number is its place in the cell, and a bonded neighbour is any atom within about 1.3 times the sum of the covalent radii, which at a saddle can be a mere contact. Energies count from the surface before the step, with any arriving gas far away. An imaginary wavenumber is from DFT's curvature along a direction that the optimiser's model gave, so its size is a lower limit. A slab's gap and edges are those of the whole thin slab at its k-points, surface states and underside included, so they aren't the material's own. Where a molecule has no bound empty level, its LUMO is a state of its box. The dipole is the whole cell's, and is positive where its positive end is on top. Lists of vibrations hold the other atoms still, and so can give a smaller imaginary one. Positions are those of the molecule and the atoms that hold it, with the vacuum along +z."}, "known_errors": ["This method's transition states missed our check against measurements: r²SCAN+rVV10 put 18 of 19, mostly of small molecules on silicon and metals, lower against the gas than experiments do, and was off by 0.38 eV on average (76% of their mean size, or 3.7 decades in a rate at 250 °C), and rev-vdW-DF2 by 0.30 eV (59%). A second check judged r²SCAN+rVV10's mean errors by pass marks that we fixed beforehand. Its measurements are mostly of small molecules, and its desorptions mostly of weakly bound ones, near 200 K. The 55 free-energy barriers to desorption from metals were 22% off, mostly too high, which passes, but is no better than guessing one value for all (rev-vdW-DF2 was 30% off, mostly too low, and misses). Without Au and Ag r²SCAN+rVV10's error is 32%, which would miss. The 31 on bare oxides and graphite were 18% off, which passes (rev-vdW-DF2 was 29% off, and misses). The 20 prefactors of desorption were 1.5 decades off, mostly too high, which only just passes, but is no better than guessing one value for all. The 16 free-energy barriers to a first reaction on metals were 26% off, mostly too low, which misses (rev-vdW-DF2 was 26% off, mostly too low, and misses). The 14 free-energy barriers to a layer's decomposition on metals were 51% off, mostly too high, which misses, and is no better than guessing one value for all (rev-vdW-DF2 was 50% off, and misses). The worst was four times too high, in a perfect layer that left its fragments no free site, and 3 more layers gave no value. The 10 chances that a precursor reacts at a collision were 4.2 decades off, too high in 8, which misses, and is no better than guessing one value for all (rev-vdW-DF2 was 4.0 decades off, too high in 8, and misses). About half of those references are our estimates from the dose that saturates a face, whereas the calculation is for its best site. The 12 chances that H₂ or CH₄ reacts at a collision with a metal were 1.6 decades off, too high in 12, which passes (rev-vdW-DF2 was 1.0 decades off, too high in 10, and passes). The 43 full layers' densities were 27% off, which misses. On metals the outcome was right for 42 of 43 molecules that react on heating, and 18 of 27 that leave whole, which misses. Another 5 of its slowest cases hadn't ended. No rate was checked for a precursor of Mo, Ru or Hf, on a native oxide, or for any precursor on a layer.", "In r²SCAN+rVV10, 39 bound states moved by 0.02 eV on average (1% of the binding), and by 0.2 eV at most. The tops of 34 fastest reactions moved by 0.11 eV (11% of the barrier): four were lower by 0.1 to 0.5 eV, and three were higher, the worst by 0.8 and 1.2 eV. Once a slower reaction's top fell by 0.5 eV, which made it the fastest. Both searches share their potentials and their rules for sites, so they can miss the same path.", "Outside the rates, energies are electronic ones, extrapolated to no smearing, with no zero-point, thermal or entropy terms and no spin–orbit coupling. They hold for this slab and coverage, and the slab's size wasn't varied for this case.", "The face is one ideal slab, without steps, defects or impurities other than any that its description names, and it carries one such molecule in each cell.", "These are calculated steps on ideal slabs, and no forecast of whether or where a film grows, even where the methods agree. A rule that we built on such steps called 22 of 50 published cases of selective deposition rightly (44%), where always saying “no selectivity” gets 25.", "The hydroxylated Si₃N₄ slab isn't in its lowest form. The values here count from the slab as it was prepared, unless they say otherwise."], "doubts": ["Some of these results are doubtful; see the notes after them."], "binding": {"value": {"quantity": "adsorption energy, which is negative where it binds. With its sign turned it's the barrier to desorption, if none lies in the way of adsorption", "eV": {"r²SCAN+rVV10": -0.99, "HSE06-D3(BJ)": -1.03, "optB88-vdW": -1.14, "rev-vdW-DF2": -0.82, "ωB97M-V": -1.12}, "agreement": "The slab's 5 methods with dispersion agree on the sign, and span 0.32 eV, or 32% of r²SCAN+rVV10's value."}, "shortest_distances_Å": {"its Ru to the face's H": 2.59}, "states": {"the surface alone": {"bonded_neighbours_Å": {"H136": "O133 0.97"}, "bader_charges_e": {"H136": 0.61}, "gap_eV": {"r²SCAN+rVV10": 4.69, "HSE06-D3(BJ)": 5.07}, "band_edges_from_the_vacuum_eV": {"r²SCAN+rVV10": {"highest_filled": -6.61, "lowest_empty": -1.92}, "HSE06-D3(BJ)": {"highest_filled": -7.25, "lowest_empty": -2.17}}, "dipole_e_Å": -1.2}, "the free molecule": {"bonded_neighbours_Å": {"Ru151": "10 C at 2.12 to 2.25", "C181": "H189 1.09, C180 1.43, C176 1.52, Ru151 2.16"}, "bader_charges_e": {"Ru151": 0.67, "C181": -0.11}, "homo_lumo_gap_eV": {"r²SCAN+rVV10": 3.69, "HSE06-D3(BJ)": 4.35}}, "the bound molecule": {"bonded_neighbours_Å": {"H136": "O133 0.98", "Ru151": "10 C at 2.11 to 2.26", "C181": "H189 1.09, C180 1.44, C176 1.53, Ru151 2.20"}, "bader_charges_e": {"H136": 0.62, "Ru151": 0.65, "C181": -0.14, "sum over the atoms from the gas": 0.07}, "gap_eV": {"r²SCAN+rVV10": 3.46, "HSE06-D3(BJ)": 3.63}, "dipole_e_Å": -0.51}}, "vibrations": {"method": "r²SCAN+rVV10, harmonic, with imaginary wavenumbers written as negative", "moving_atoms": "C16H22Ru", "zero_point_energy_less_the_reactants_eV": 0.04, "wavenumbers_per_cm": [3201, 3191, 3163, 3156, 3150, 3141, 3119, 3107, 3096, 3094, 3092, 3088, 3078, 3073, 3039, 3022, 3019, 3014, 3012, 2999, 2994, 2985, 1550, 1518, 1507, 1501, 1493, 1491, 1484, 1482, 1478, 1475, 1469, 1443, 1437, 1412, 1409, 1404, 1403, 1392, 1380, 1349, 1343, 1328, 1321, 1296, 1282, 1245, 1232, 1219, 1190, 1167, 1162, 1143, 1121, 1113, 1100, 1073, 1067, 1048, 1047, 1026, 1018, 1012, 995, 964, 938, 934, 930, 921, 908, 899, 883, 867, 858, 852, 843, 835, 817, 799, 697, 687, 656, 643, 584, 567, 532, 530, 472, 450, 437, 433, 400, 393, 387, 359, 337, 312, 272, 262, 243, 233, 219, 195, 179, 160, 138, 108, 98, 87, 70, 60, 49, 32, 29, 21, 10]}, "positions_Å": "O133 2.10 1.30 14.25; H136 2.20 1.59 15.19; Ru151 2.31 1.75 17.77; C152 -0.64 -0.67 17.03; C153 -0.79 0.32 18.18; C154 -2.25 0.77 18.31; C155 0.09 1.54 18.05; C156 0.65 2.14 19.20; C157 1.48 3.29 19.10; C158 1.71 3.92 17.85; C159 2.54 5.16 17.73; C160 1.16 3.31 16.71; C161 0.35 2.14 16.79; H162 -1.05 -0.26 16.10; H163 -1.20 -1.58 17.25; H164 0.40 -0.93 16.86; H165 -0.50 -0.18 19.11; H166 -2.58 1.27 17.39; H167 -2.91 -0.09 18.47; H168 -2.39 1.47 19.14; H169 0.49 1.67 20.16; H170 1.93 3.70 20.00; H171 3.27 5.22 18.54; H172 1.91 6.05 17.78; H173 3.07 5.17 16.78; H174 1.37 3.75 15.74; H175 -0.06 1.70 15.89; C176 4.34 0.07 16.03; C177 3.43 -0.92 16.76; C178 2.94 -0.30 18.05; C179 3.77 0.60 18.80; C180 4.40 1.61 18.01; C181 4.14 1.47 16.60; H182 4.14 0.05 14.95; H183 5.39 -0.22 16.14; H184 3.95 -1.87 16.95; H185 2.56 -1.18 16.14; H186 2.29 -0.94 18.64; H187 3.81 0.62 19.88; H188 4.96 2.42 18.45; H189 4.49 2.30 15.98"}, "reactions": [{"sort": "addition of the face's O–H to its chd ligand and its Ru", "equation": "O–H* + Ru(cymene)(chd) → O–Ru(cymene)(chd·H)*", "reacting_bonds": {"where_the_path's_search_began": "at an OH bonded to one Si, with that group's own hydrogen", "bonds_to_form": ["H144–C180", "Ru151–O141"], "bonds_to_break": ["O141–H144"], "bonds_free_to_break_or_stay": ["Ru151–C180"]}, "outcome": "One saddle was found on the path. Another proposed path has a saddle 0.93 eV lower in r²SCAN+rVV10, but was passed over, as its product was poorer or its other stages higher or not found.", "values": [{"quantity": "barrier, from the bound molecule to the highest saddle", "eV": {"r²SCAN+rVV10": 1.67, "HSE06-D3(BJ)": 1.71, "optB88-vdW": 1.52, "rev-vdW-DF2": 1.53, "ωB97M-V": 1.83}, "agreement": "The slab's 5 methods with dispersion span 0.31 eV, or 19% of r²SCAN+rVV10's value."}, {"quantity": "energy of the highest saddle, from the reactants apart", "eV": {"r²SCAN+rVV10": 0.68, "HSE06-D3(BJ)": 0.67, "optB88-vdW": 0.38, "rev-vdW-DF2": 0.71, "ωB97M-V": 0.71}, "agreement": "The slab's 5 methods with dispersion agree on the sign, and span 0.33 eV, or 49% of r²SCAN+rVV10's value."}, {"quantity": "reaction energy with all the products on the surface, from the reactants apart", "eV": {"r²SCAN+rVV10": -0.4, "HSE06-D3(BJ)": -0.31, "optB88-vdW": -0.63, "rev-vdW-DF2": -0.23, "ωB97M-V": -0.49}, "agreement": "The slab's 5 methods with dispersion agree on the sign, and span 0.40 eV, or 100% of r²SCAN+rVV10's value."}], "states": [{"state": "the path's start", "is": "a minimum", "energy_eV": -0.84, "lengths_Å": {"H144–C180": 2.54, "Ru151–O141": 3.6, "O141–H144": 0.98, "Ru151–C180": 2.13}, "bonded_neighbours_Å": {"O141": "H144 0.98, Si90 1.63", "H144": "O141 0.98", "Ru151": "10 C at 2.13 to 2.26", "C180": "H188 1.09, C179 1.42, C181 1.44, Ru151 2.13"}, "bader_charges_e": {"O141": -1.49, "H144": 0.61, "Ru151": 0.64, "C180": -0.14, "sum over the atoms from the gas": 0.06}, "gap_eV": {"r²SCAN+rVV10": 3.48, "HSE06-D3(BJ)": 3.69}, "dipole_e_Å": -0.56}, {"state": "the saddle", "is": "a saddle", "energy_eV": 0.68, "lengths_Å": {"H144–C180": 1.13, "Ru151–O141": 3.01, "O141–H144": 1.86, "Ru151–C180": 2.31}, "angles_deg": {"O141–H144–C180": 165, "Ru151–C180–H144": 74, "H144–O141–Ru151": 49, "C180–Ru151–O141": 66}, "imaginary_wavenumber_per_cm": 250, "bonded_neighbours_Å": {"O141": "Si90 1.58", "H144": "C180 1.13", "Ru151": "10 C at 2.12 to 2.31", "C180": "H188 1.10, H144 1.13, C179 1.49, C181 1.50, Ru151 2.31"}, "bader_charges_e": {"O141": -1.57, "H144": 0.13, "Ru151": 0.82, "C180": -0.09, "sum over the atoms from the gas": 0.76}, "gap_eV": {"r²SCAN+rVV10": 2.22, "HSE06-D3(BJ)": 3.33}, "dipole_e_Å": 0.35}, {"state": "the path's end", "is": "a minimum", "energy_eV": -0.4, "lengths_Å": {"H144–C180": 1.09, "Ru151–O141": 2.18, "O141–H144": 2.41, "Ru151–C180": 2.72}, "bonded_neighbours_Å": {"O141": "Si90 1.59, Ru151 2.18", "H144": "C180 1.09", "Ru151": "9 C at 2.13 to 2.34, O141 2.18", "C180": "H144 1.09, H188 1.10, C179 1.50, C181 1.53"}, "bader_charges_e": {"O141": -1.52, "H144": -0.01, "Ru151": 0.91, "C180": 0.07, "sum over the atoms from the gas": 0.79}, "gap_eV": {"r²SCAN+rVV10": 2.74, "HSE06-D3(BJ)": 3.85}, "dipole_e_Å": -0.06}], "vibrations_at_its_top": {"method": "r²SCAN+rVV10, harmonic, with imaginary wavenumbers written as negative", "moving_atoms": "C16H23ORu", "zero_point_energy_less_the_reactants_eV": -0.01, "wavenumbers_per_cm": [3209, 3186, 3182, 3154, 3148, 3116, 3115, 3113, 3109, 3091, 3084, 3084, 3075, 3060, 3032, 3026, 3018, 3015, 3010, 2995, 2982, 2973, 2612, 1551, 1534, 1529, 1502, 1499, 1495, 1488, 1482, 1478, 1476, 1473, 1464, 1423, 1413, 1406, 1404, 1403, 1391, 1379, 1364, 1352, 1344, 1331, 1326, 1302, 1278, 1247, 1238, 1221, 1195, 1178, 1161, 1157, 1127, 1121, 1100, 1069, 1067, 1053, 1047, 1033, 1021, 1008, 992, 983, 968, 954, 944, 942, 930, 902, 897, 895, 876, 863, 848, 835, 821, 818, 797, 774, 693, 681, 632, 586, 573, 542, 520, 463, 455, 441, 433, 420, 389, 351, 341, 340, 306, 293, 273, 267, 259, 241, 233, 212, 186, 172, 141, 126, 107, 94, 72, 68, 56, 51, 27, 25, 17, 11, -274]}, "positions_Å": {"the saddle": "Si90 -2.65 7.88 13.07; O141 -2.19 8.78 14.28; H144 -2.16 10.34 15.30; Ru151 -2.29 9.19 17.26; C152 -6.07 8.31 18.05; C153 -5.18 7.34 17.28; C154 -5.61 5.89 17.54; C155 -3.71 7.48 17.59; C156 -2.77 7.09 16.61; C157 -1.37 7.17 16.82; C158 -0.84 7.61 18.04; C159 0.63 7.67 18.29; C160 -1.78 8.07 19.01; C161 -3.19 8.02 18.80; H162 -6.09 8.09 19.12; H163 -7.10 8.23 17.69; H164 -5.75 9.34 17.91; H165 -5.30 7.54 16.21; H166 -5.49 5.63 18.60; H167 -6.66 5.75 17.27; H168 -5.01 5.19 16.94; H169 -3.15 6.79 15.65; H170 -0.70 6.91 16.01; H171 0.89 8.51 18.94; H172 1.18 7.78 17.36; H173 0.98 6.76 18.78; H174 -1.41 8.52 19.92; H175 -3.86 8.40 19.56; C176 -3.97 11.73 17.93; C177 -2.86 11.67 18.98; C178 -1.62 11.05 18.41; C179 -1.27 11.09 17.06; C180 -2.37 11.15 16.05; C181 -3.61 10.79 16.81; H182 -4.09 12.74 17.53; H183 -4.93 11.45 18.37; H184 -2.60 12.67 19.36; H185 -3.18 11.10 19.86; H186 -0.81 10.88 19.11; H187 -0.23 11.03 16.74; H188 -2.41 12.05 15.41; H189 -4.45 10.47 16.19", "the path's end": "Si90 -2.66 7.85 13.11; O141 -2.18 8.72 14.36; H144 -2.14 11.13 14.42; Ru151 -2.15 8.76 16.54; C152 -6.04 8.33 17.51; C153 -5.20 7.19 16.94; C154 -5.71 5.83 17.44; C155 -3.73 7.31 17.24; C156 -2.79 6.61 16.46; C157 -1.40 6.55 16.73; C158 -0.87 7.28 17.80; C159 0.58 7.26 18.13; C160 -1.79 8.06 18.57; C161 -3.19 8.09 18.31; H162 -6.05 8.32 18.60; H163 -7.08 8.22 17.18; H164 -5.69 9.30 17.17; H165 -5.30 7.21 15.85; H166 -5.61 5.76 18.53; H167 -6.77 5.71 17.18; H168 -5.15 5.02 16.99; H169 -3.18 6.09 15.59; H170 -0.73 5.98 16.11; H171 0.94 8.25 18.42; H172 1.17 6.91 17.28; H173 0.77 6.59 18.97; H174 -1.41 8.66 19.39; H175 -3.83 8.69 18.93; C176 -3.49 11.24 17.56; C177 -2.13 11.29 18.29; C178 -1.10 10.49 17.53; C179 -0.99 10.60 16.15; C180 -2.16 11.28 15.49; C181 -3.28 10.54 16.23; H182 -3.87 12.26 17.39; H183 -4.24 10.73 18.17; H184 -1.76 12.32 18.37; H185 -2.22 10.92 19.32; H186 -0.22 10.17 18.08; H187 -0.05 10.42 15.65; H188 -2.18 12.37 15.68; H189 -4.20 10.35 15.69"}}, {"sort": "addition of the face's O–H to its cymene ligand and its Ru", "equation": "O–H* + Ru(cymene)(chd) → O–Ru(chd)(cymene·H)*", "reacting_bonds": {"where_the_path's_search_began": "at an OH bonded to one Si, with that group's own hydrogen", "bonds_to_form": ["H136–C156", "Ru151–O133"], "bonds_to_break": ["O133–H136"], "bonds_free_to_break_or_stay": ["Ru151–C156"]}, "outcome": "Two saddles were found on the path. The product has a lower form, which a learned potential found and DFT relaxed, and the way to it wasn't calculated. The reaction energy is that form's.", "doubts": ["Some of these results are doubtful; see the notes after them."], "values": [{"quantity": "barrier, from the bound molecule to the highest saddle", "eV": {"r²SCAN+rVV10": 1.78, "HSE06-D3(BJ)": 1.94, "optB88-vdW": 1.58, "rev-vdW-DF2": 1.65, "ωB97M-V": 2.09}, "agreement": "The slab's 5 methods with dispersion span 0.51 eV, or 29% of r²SCAN+rVV10's value."}, {"quantity": "energy of the highest saddle, from the reactants apart", "eV": {"r²SCAN+rVV10": 0.79, "HSE06-D3(BJ)": 0.91, "optB88-vdW": 0.45, "rev-vdW-DF2": 0.83, "ωB97M-V": 0.97}, "agreement": "The slab's 5 methods with dispersion agree on the sign, and span 0.52 eV, or 66% of r²SCAN+rVV10's value."}, {"quantity": "reaction energy with all the products on the surface, from the reactants apart", "eV": {"r²SCAN+rVV10": -0.09, "HSE06-D3(BJ)": -0.01, "optB88-vdW": -0.36, "rev-vdW-DF2": 0.04, "ωB97M-V": -0.1}, "agreement": "The slab's 5 methods with dispersion disagree on the sign, and span 0.40 eV, about a value near zero."}], "notes": ["Where two minima follow each other on the path, the saddle between them wasn't located. They can differ in conformation or in bonding."], "states": [{"state": "saddle 2", "is": "a saddle", "energy_eV": 0.79, "lengths_Å": {"H136–C156": 1.09, "Ru151–O133": 3.04, "O133–H136": 2.32, "Ru151–C156": 2.62}, "angles_deg": {"O133–H136–C156": 125, "Ru151–C156–H136": 98, "H136–O133–Ru151": 66, "C156–Ru151–O133": 65}, "imaginary_wavenumber_per_cm": 62, "bonded_neighbours_Å": {"O133": "Si85 1.58", "H136": "C156 1.09", "Ru151": "9 C at 2.09 to 2.40", "C156": "H136 1.09, H169 1.10, C157 1.50, C155 1.52"}, "bader_charges_e": {"O133": -1.57, "H136": 0.07, "Ru151": 0.79, "C156": 0.02, "sum over the atoms from the gas": 0.82}, "gap_eV": {"r²SCAN+rVV10": 1.7, "HSE06-D3(BJ)": 2.69}, "dipole_e_Å": 0.35}, {"state": "the settled product", "bonded_neighbours_Å": {"O133": "Si85 1.59, Ru151 2.26", "H136": "C156 1.09", "Ru151": "9 C at 2.13 to 2.35, O133 2.26", "C156": "H136 1.09, H169 1.10, C157 1.50, C155 1.51"}, "bader_charges_e": {"O133": -1.54, "H136": 0.0, "Ru151": 0.87, "C156": 0.09}, "gap_eV": {"r²SCAN+rVV10": 2.73, "HSE06-D3(BJ)": 3.8}, "dipole_e_Å": -0.11}], "notes_on_the_results": {"doubts": ["At saddle 2 none of the step's own bonds is clearly forming or breaking: each is either well beyond a bond's length or little changed by the unstable mode, in which H170 moves most. So it's either a very loose saddle or that of another motion on the way, such as a group's turning. Values that rest on it are this path's, and a better path may lie lower."]}}, {"sort": "loss of its chd to the gas", "equation": "Ru(cymene)(chd) → Ru(cymene)* + chd", "outcome": "DFT joined no sound path from the reactants to the product. Nor did it find a saddle near the proposed top.", "doubts": ["Some of these results are doubtful; see the notes after them."], "values": [{"quantity": "barrier, from the bound molecule to the constrained top", "eV": {"HSE06-D3(BJ)": 3.34, "optB88-vdW": 3.25, "rev-vdW-DF2": 3.44, "ωB97M-V": 3.52}}, {"quantity": "energy of the constrained top, from the reactants apart", "eV": {"HSE06-D3(BJ)": 2.3, "optB88-vdW": 2.11, "rev-vdW-DF2": 2.62, "ωB97M-V": 2.4}}, {"quantity": "reaction energy with the by-product in the gas, from the reactants apart", "eV": {"r²SCAN+rVV10": 2.63, "HSE06-D3(BJ)": 2.47, "optB88-vdW": 2.35, "rev-vdW-DF2": 2.6, "ωB97M-V": 2.25}, "agreement": "The slab's 5 methods with dispersion agree on the sign, and span 0.38 eV, or 14% of r²SCAN+rVV10's value."}], "notes": ["HSE06-D3(BJ)'s values are less sure, since the program warned of the constrained top (dispersion reference change)."], "states": [{"state": "the constrained top", "lengths_Å": {"Ru151–O133": 2.11, "Ru151–C178": 4.99, "Ru151–C179": 4.34, "Ru151–C180": 3.25, "Ru151–C181": 3.14}, "bonded_neighbours_Å": {"O133": "H136 1.01, Si85 1.66, Ru151 2.11", "Ru151": "C157 2.08, C158 2.09, C156 2.11, C160 2.13, O133 2.11", "C178": "H186 1.08, C179 1.34, C177 1.50", "C179": "H187 1.08, C178 1.34, C180 1.45", "C180": "H188 1.08, C181 1.35, C179 1.45", "C181": "H189 1.09, C180 1.35, C176 1.50"}, "bader_charges_e": {"O133": -1.47, "Ru151": 0.38, "C178": -0.04, "C179": -0.02, "C180": -0.05, "C181": -0.06}, "gap_eV": {"r²SCAN+rVV10": 1.49, "HSE06-D3(BJ)": 2.33}, "dipole_e_Å": -0.87}, {"state": "the surface after the step", "is": "a minimum", "lengths_Å": {"Ru151–O133": 2.18}, "bonded_neighbours_Å": {"O133": "H136 0.97, Si85 1.67, Ru151 2.18", "Ru151": "C155 2.15, C158 2.19, C156 2.20, C160 2.22, C161 2.25, C157 2.26, O133 2.18, N94 2.38"}, "bader_charges_e": {"O133": -1.46, "Ru151": 0.38}, "gap_eV": {"r²SCAN+rVV10": 1.67, "HSE06-D3(BJ)": 2.08}, "band_edges_from_the_vacuum_eV": {"r²SCAN+rVV10": {"highest_filled": -3.26, "lowest_empty": -1.6}, "HSE06-D3(BJ)": {"highest_filled": -3.81, "lowest_empty": -1.73}}, "dipole_e_Å": -0.83, "other_bonds_since_the_reactants": "N94–Ru151 formed"}], "notes_on_the_results": {"doubts": ["Its top is no saddle, but a structure on the way that stands in for one, so it's rough."]}}], "other_sorts_that_were_searched": [{"sort": "addition of the face's N–H to its chd ligand and its Ru", "equation": "N–H* + Ru(cymene)(chd) → N–Ru(cymene)(chd·H)*", "outcome": "The path has a hump, at which no saddle was found. Nor did the potential find a product that holds together."}, {"sort": "addition of the face's N–H to its cymene ligand and its Ru", "equation": "N–H* + Ru(cymene)(chd) → N–Ru(chd)(cymene·H)*", "outcome": "In DFT its product fell back, with no barrier."}], "rates": {"about": "Rates are by transition-state theory, from each named method's energies on r²SCAN+rVV10's structures, with a value for each temperature. The spread is the range of the methods' logarithms. rev-vdW-DF2 and optB88-vdW are close kin, so their agreement shows little. Gases are ideal, with their translation, rigid rotation, symmetry number and spin. Calculated vibrations are r²SCAN+rVV10's harmonic ones, of the whole molecule and of the surface's light atoms that it engages. A small imaginary one counts as real, and any under 50 cm⁻¹ is raised to that. Estimated vibrations come from a rule of ours, which turns a gas's rigid motions into soft vibrations and is fitted to calculated ones, so their prefactors are only typical ones. On 919 calculated states, most of them outside that fit, it misses the free energy's thermal part by 12% on average (about 13-fold in a rate at 280 °C), and by far more with bulky ligands, so it's shifted to match a like calculated state where there is one. Every site is taken to cover 0.2 nm², to match the calculated one, to ignore its neighbours and to trap each molecule that strikes it while it's empty. Desorption follows from that by detailed balance. “At once” marks a constant over kT/h, about 10¹³ s⁻¹, where this theory fails and no spread is given. A reaction's rate is how fast an unreacted site is converted for good, if that were its only reaction. A product can fall back until its by-product leaves, or until a further step uses it up, which is assumed to take a second. Only the time that a site spends unreacted is counted, so a rate can exceed that step's. The rate includes the wait for a molecule, so it can't exceed the collisions, and methods that all reach that limit may still differ on the barrier. Tunnelling, other conformers and a weakly bound molecule's free gliding are left out, so the spread isn't the whole error. These are single steps on an ideal face, and not rates of growth.", "celsius": [150, 250, 350, 450], "gas_pressure_Pa": 10, "log10_collisions_with_a_site_per_second": [4.2, 4.1, 4.1, 4.0], "the_whole_molecule": {"vibrations": "calculated", "entropy_of_adsorption_J_per_mol_K_at_250_C_and_1_bar": -207, "desorption": {"log10_prefactor_per_second_at_250_C": 18.7, "arrhenius_activation_energy_eV_at_250_C": {"r²SCAN+rVV10": 0.87, "rev-vdW-DF2": 0.7, "optB88-vdW": 1.01, "HSE06-D3(BJ)": 0.91, "ωB97M-V": 1.0}, "log10_rate_constant_per_second": {"r²SCAN+rVV10": [8.3, 10.3, 11.7, 12.6], "rev-vdW-DF2": [10.4, 12.0, 13.1, "at once"], "optB88-vdW": [6.6, 8.9, 10.5, 11.6], "HSE06-D3(BJ)": [7.8, 9.9, 11.3, 12.3], "ωB97M-V": [6.8, 9.1, 10.6, 11.7], "spread": [3.8, 3.1, 2.6, null]}}, "log10_share_of_sites_taken_if_it_did_not_react": {"r²SCAN+rVV10": [-4.2, -6.2, -7.6, -8.6], "rev-vdW-DF2": [-6.2, -7.9, -9.0, -9.8], "optB88-vdW": [-2.4, -4.8, -6.4, -7.5], "HSE06-D3(BJ)": [-3.7, -5.8, -7.3, -8.3], "ωB97M-V": [-2.7, -5.0, -6.6, -7.7], "spread": [3.8, 3.1, 2.6, 2.3]}}, "reactions": [{"equation": "O–H* + Ru(cymene)(chd) → O–Ru(cymene)(chd·H)*", "note": "By r²SCAN+rVV10 at 150 °C its product mostly falls back, so its rate rests on the assumed further step, and would be higher if that is quicker.", "vibrations": "calculated", "over_its_transition_state_from_the_bound_molecule": {"log10_prefactor_per_second_at_250_C": 13.2, "arrhenius_activation_energy_eV_at_250_C": {"r²SCAN+rVV10": 1.64, "rev-vdW-DF2": 1.49, "optB88-vdW": 1.48, "HSE06-D3(BJ)": 1.67, "ωB97M-V": 1.8}, "log10_rate_constant_per_second": {"r²SCAN+rVV10": [-6.3, -2.6, -0.1, 1.8], "rev-vdW-DF2": [-4.6, -1.2, 1.1, 2.8], "optB88-vdW": [-4.5, -1.1, 1.2, 2.9], "HSE06-D3(BJ)": [-6.7, -2.9, -0.3, 1.5], "ωB97M-V": [-8.2, -4.1, -1.3, 0.7], "spread": [3.7, 3.0, 2.5, 2.2]}}, "log10_reverse_rate_constant_per_second": {"r²SCAN+rVV10": [2.5, 4.8, 6.4, 7.6], "rev-vdW-DF2": [4.1, 6.2, 7.6, 8.6], "optB88-vdW": [3.3, 5.5, 7.0, 8.1], "HSE06-D3(BJ)": [3.6, 5.7, 7.2, 8.3], "ωB97M-V": [1.1, 3.7, 5.5, 6.8], "spread": [3.0, 2.5, 2.1, 1.8]}, "log10_rate_of_first_reaching_its_product_per_site_per_second": {"r²SCAN+rVV10": [-10.5, -8.8, -7.6, -6.8], "rev-vdW-DF2": [-10.8, -9.1, -7.9, -7.0], "optB88-vdW": [-6.9, -5.9, -5.2, -4.7], "HSE06-D3(BJ)": [-10.4, -8.7, -7.6, -6.7], "ωB97M-V": [-10.9, -9.1, -7.9, -7.0], "spread": [4.0, 3.2, 2.7, 2.3]}, "log10_rate_per_site_per_second_if_it_were_the_only_reaction": {"r²SCAN+rVV10": [-13.0, -13.6, -14.1, -14.4], "rev-vdW-DF2": [-15.0, -15.3, -15.4, -15.6], "optB88-vdW": [-10.2, -11.4, -12.2, -12.8], "HSE06-D3(BJ)": [-14.0, -14.5, -14.8, -15.0], "ωB97M-V": [-12.0, -12.8, -13.4, -13.8], "spread": [4.8, 3.9, 3.2, 2.8]}}, {"equation": "O–H* + Ru(cymene)(chd) → O–Ru(chd)(cymene·H)*", "note": "By r²SCAN+rVV10 at 150 °C its product mostly falls back, so its rate rests on the assumed further step, and would be higher if that is quicker.", "vibrations": "calculated and estimated", "over_its_transition_state_from_the_bound_molecule": {"log10_prefactor_per_second_at_250_C": 13.2, "log10_rate_constant_per_second": {"r²SCAN+rVV10": [-7.6, -3.7, -1.0, 1.0], "rev-vdW-DF2": [-6.1, -2.4, 0.1, 1.9], "optB88-vdW": [-5.3, -1.7, 0.7, 2.4], "HSE06-D3(BJ)": [-9.5, -5.2, -2.2, -0.1], "ωB97M-V": [-11.2, -6.6, -3.4, -1.1], "spread": [5.9, 4.9, 4.1, 3.5]}}, "log10_rate_per_site_per_second_if_it_were_the_only_reaction": {"r²SCAN+rVV10": [-16.7, -16.6, -16.6, -16.5], "rev-vdW-DF2": [-18.2, -17.9, -17.6, -17.5], "optB88-vdW": [-13.5, -14.1, -14.4, -14.7], "HSE06-D3(BJ)": [-17.7, -17.4, -17.3, -17.1], "ωB97M-V": [-16.5, -16.5, -16.5, -16.5], "spread": [4.7, 3.8, 3.2, 2.8]}}, {"equation": "Ru(cymene)(chd) → Ru(cymene)* + chd", "note": "A constrained structure stands in for its transition state, so its rate is rough.", "vibrations": "calculated and estimated", "over_its_transition_state_from_the_bound_molecule": {"log10_prefactor_per_second_at_250_C": 13.2, "log10_rate_constant_per_second": {"rev-vdW-DF2": [-27.3, -19.6, -14.3, -10.5], "optB88-vdW": [-25.1, -17.8, -12.8, -9.2], "HSE06-D3(BJ)": [-26.1, -18.6, -13.5, -9.8], "ωB97M-V": [-28.3, -20.4, -15.0, -11.1]}}, "log10_rate_per_site_per_second_if_it_were_the_only_reaction": {"rev-vdW-DF2": [-33.6, -27.5, -23.3, -20.3], "optB88-vdW": [-28.1, -22.9, -19.4, -16.9], "HSE06-D3(BJ)": [-29.9, -24.5, -20.8, -18.2], "ωB97M-V": [-31.0, -25.4, -21.6, -18.8]}}]}, "notes_on_the_results": {"doubts": ["The crystal's own narrow channels run straight through the slab, to its held back. Its lowest empty level lies at its back.", "D3's coefficients for Ru switch near these structures, by a step of about 0.13 eV for each such atom, so HSE06-D3(BJ)'s values are less sure."]}, "run_times": ["placing of the adsorbate's starts, by geometry alone: 12 s on 4 vCPUs (Intel Xeon).", "relaxations with a learned potential, and not DFT, 2 runs (189 atoms): 1 to 72 s each on one shared H100.", "anneals by molecular dynamics, and relaxations with a learned potential, and not DFT, 4 runs (175 to 189 atoms): 44 to 71 s each on one shared H100.", "search for poses with the learned potential PET-MAD-S 1.6.0 and D3 (189 atoms): 2,539 s on 16 vCPUs (Intel Xeon).", "r²SCAN+rVV10 relaxation, with the learned potential PET-MAD choosing the steps, 17 runs (150 to 189 atoms): 39 to 424 s each on 16 vCPUs (AMD EPYC, Intel Xeon).", "r²SCAN+rVV10 single point, with a search for lower electronic states, 34 runs (150 to 189 atoms): 46 to 630 s each on 16 vCPUs (AMD EPYC, Intel Xeon).", "r²SCAN+rVV10 relaxation of a molecule in the DFT code, with the learned potential PET-MAD choosing the steps (39 atoms): 61 s on 16 vCPUs (AMD EPYC).", "r²SCAN+rVV10 single point of a molecule in the DFT code, with a search for lower electronic states (39 atoms): 84 s on 16 vCPUs (AMD EPYC).", "search for the step's paths with the learned potential PET-MAD and D3(BJ), 5 runs (189 atoms): 6,103 to 24,587 s each on 32 vCPUs (AMD EPYC).", "first guesses at the step's saddles with the learned potential PET-MAD and D3(BJ), 5 runs (189 atoms): 612 to 1,075 s each on 16 vCPUs (Intel Xeon).", "searches for saddles and their ends with a learned potential, and not DFT, 14 runs (189 atoms): 16 to 903 s each on one shared H100.", "turning groups about their bonds, with no energies, 4 runs: 3 to 4 s each on 4 vCPUs (AMD EPYC, Intel Xeon).", "checks of the proposed structures with the learned potential PET-MAD and D3(BJ), 4 runs (189 atoms): 399 to 969 s each on 8 vCPUs (AMD EPYC, Intel Xeon).", "r²SCAN+rVV10 search for saddles and their ends in the DFT code, with the learned potential PET-MAD choosing the steps, 5 runs (189 atoms): 2,900 to 14,029 s each on 32 vCPUs (AMD EPYC, Intel Xeon).", "rev-vdW-DF2 single point of a molecule in the DFT code, with a search for lower electronic states (39 atoms): 70 s on 16 vCPUs (Intel Xeon).", "optB88-vdW single point of a molecule in the DFT code, with a search for lower electronic states (39 atoms): 42 s on 16 vCPUs (AMD EPYC).", "HSE06-D3(BJ) single point of a molecule in the DFT code, with a search for lower electronic states (39 atoms): 14 s on one H200.", "ωB97M-V single point of a molecule in the DFT code, with a search for lower electronic states (39 atoms): 25 s on one H200.", "rev-vdW-DF2 single point, with a search for lower electronic states, 6 runs (150 to 189 atoms): 41 to 208 s each on 16 vCPUs (AMD EPYC, Intel Xeon).", "optB88-vdW single point, with a search for lower electronic states, 6 runs (150 to 189 atoms): 40 to 244 s each on 16 vCPUs (AMD EPYC, Intel Xeon).", "HSE06-D3(BJ) single point, with a search for lower electronic states (150 atoms): 17 s on one H200.", "ωB97M-V single point, with a search for lower electronic states (150 atoms): 26 s on one H200.", "rev-vdW-DF2 single points on 3 structures in the DFT code, with a search for lower electronic states (189 atoms): 459 s on 16 vCPUs (Intel Xeon).", "optB88-vdW single points on 3 structures in the DFT code, with a search for lower electronic states (189 atoms): 249 s on 16 vCPUs (AMD EPYC).", "HSE06-D3(BJ) single points on 3 structures in the DFT code, with a search for lower electronic states (189 atoms): 1,108 s on 16 vCPUs (AMD EPYC).", "a run of the DFT code that needed more memory, 3 runs (175 to 189 atoms): 792 to 2,011 s each on 16 vCPUs (AMD EPYC, Intel Xeon).", "ωB97M-V single points on 3 structures in the DFT code, with a search for lower electronic states (189 atoms): 7,268 s on 32 vCPUs (Intel Xeon).", "HSE06-D3(BJ) single point, with a search for lower electronic states, 5 runs (175 to 189 atoms): 251 to 1,665 s each on 16 vCPUs (AMD EPYC, Intel Xeon).", "ωB97M-V single point, with a search for lower electronic states, 4 runs (189 atoms): 1,228 to 8,535 s each on 16 vCPUs (AMD EPYC, Intel Xeon).", "rev-vdW-DF2 single points on 4 structures in the DFT code, with a search for lower electronic states (189 atoms): 199 s on 16 vCPUs (AMD EPYC).", "optB88-vdW single points on 4 structures in the DFT code, with a search for lower electronic states (189 atoms): 324 s on 16 vCPUs (AMD EPYC).", "HSE06-D3(BJ) single points on 4 structures in the DFT code, with a search for lower electronic states (189 atoms): 3,654 s on 16 vCPUs (Intel Xeon).", "ωB97M-V single points on 4 structures in the DFT code, with a search for lower electronic states (189 atoms): 3,303 s on 32 vCPUs (AMD EPYC).", "search for the lowest product with the learned potential PET-MAD and D3(BJ), 2 runs (189 atoms): 564 to 1,021 s each on 16 vCPUs (AMD EPYC, Intel Xeon).", "r²SCAN+rVV10 relaxation of a molecule in the DFT code, with the learned potential PET-MAD choosing the steps (14 atoms): 30 s on 8 vCPUs (AMD EPYC).", "r²SCAN+rVV10 single point of a molecule in the DFT code, with a search for lower electronic states (14 atoms): 49 s on 8 vCPUs (AMD EPYC).", "r²SCAN+rVV10 search near a path's top in the DFT code, with the learned potential PET-MAD choosing the steps (189 atoms): 705 s on 16 vCPUs (Intel Xeon).", "rev-vdW-DF2 single point of a molecule in the DFT code, with a search for lower electronic states (14 atoms): 25 s on 8 vCPUs (AMD EPYC).", "optB88-vdW single point of a molecule in the DFT code, with a search for lower electronic states (14 atoms): 26 s on 8 vCPUs (AMD EPYC).", "HSE06-D3(BJ) single point of a molecule in the DFT code, with a search for lower electronic states (14 atoms): 31 s on 8 vCPUs (AMD EPYC).", "ωB97M-V single point of a molecule in the DFT code, with a search for lower electronic states (14 atoms): 79 s on 8 vCPUs (AMD EPYC).", "ωB97M-V single point, with a search for lower electronic states (175 atoms): 1,383 s on 32 vCPUs (Intel Xeon).", "r²SCAN+rVV10 search for saddles and their ends in the DFT code, with the learned potential PET-MAD choosing the steps, 2 runs (189 atoms): 1,144 to 2,617 s each on 16 vCPUs (AMD EPYC, Intel Xeon).", "r²SCAN+rVV10 force constants by finite differences in the DFT code, 25 runs (39 to 189 atoms): 192 to 2,708 s each on 16 vCPUs (AMD EPYC, Intel Xeon)."]}